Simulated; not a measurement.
{"formula": "LiGdW2O8", "space_group": "P2/c", "property": "effective masses", "method": {"name": "r²SCAN without spin–orbit coupling or phonons, as the bare bands' conductivity masses, averaged over each edge's carriers at 300 K", "program": "The DFT code and BoltzTraP2 26.3.1"}, "notes": ["A carrier's mass is the harmonic mean over directions.", "The distance to the next band is the least at one k-point, among the states within 0.1 eV of the edge.", "The moments are held in their order, which a real crystal may have lost at 300 K. Another order, even of nearly the same energy, can halve or double a heavy mass.", "Coordinates of k are in the reciprocal axes of the conventional cell.", "The remaining notes are on the crystal's structure and ground state.", "In a wide-gap oxide of Ti, V, Nb, Ta, Mo or W, the gap in r²SCAN is typically 0 to 15% below the measured edge of absorption, by our tests.", "r²SCAN can choose the wrong magnetic order, or give one to a crystal that really has none."], "caution": "Some of these results are doubtful; see the notes after them.", "structure": {"cell": {"a": 4.987, "b": 5.902, "c": 10.934, "beta": 112.89}, "sites": [["Li", "2e", 0, 0.2411, 0.25], ["Gd", "2f", 0.5, 0.6956, 0.25], ["W", "4g", 0.2662, 0.1794, 0.0199], ["O", "4g", 0.1413, 0.1085, 0.5936], ["O", "4g", 0.2233, 0.3654, 0.1386], ["O", "4g", 0.2909, 0.3699, 0.8981], ["O", "4g", 0.3578, 0.0803, 0.3858]], "relaxed_in": "r²SCAN", "starting_structure": "a calculated one from the Alexandria database"}, "values": {"electron_mass_mₑ": 6.2, "electron_masses_by_direction_mₑ": {"along b": 4.3, "at 6° from the normal to the bc plane": 5.2, "at 6° from c": 17}, "electron_density_of_states_mass_mₑ": 6.4, "effective_density_of_conduction_states_at_300_K_per_cm3": 4e+20, "conduction_bottom_at": "zone-boundary point k = (0, 0.5, 0)", "distance_to_the_next_conduction_band_of_its_spin_eV": 0.02, "hole_mass_mₑ": 3.7, "hole_masses_by_direction_mₑ": {"along b": 2.5, "at 21° from [10−1]": 3.0, "at 22° from [101]": 12}, "hole_density_of_states_mass_mₑ": 4.6, "effective_density_of_valence_states_at_300_K_per_cm3": 2.5e+20, "valence_top_at": "zone-boundary point k = (0.5, 0, 0)", "distance_to_the_next_valence_band_of_its_spin_eV": 0.02}, "ground_state": {"method": "r²SCAN", "program": "dft", "energy_above_hull_meV_per_atom": 0, "magnetic_order": "antiferromagnetic", "kind_of_order_is_decided_in_this_method": false}, "notes_on_the_results": {"notes": ["The conduction bottom may be gadolinium's empty 4f level, as it chiefly was in 13 of the 29 crystals with Gd and a gap over 4 eV whose edges we analysed. The electrons' masses then depend strongly on where that level falls, and in one repeat a second code's was nearly three times as heavy.", "The remaining notes are on the crystal's structure and ground state.", "The magnetic order is undecided, since the lowest states are too close to rank with confidence.", "The gap depends on the order: in r²SCAN and on the same k-points, another state, with a net moment of 7.0 μB per formula unit, has a gap that is 0.05 eV narrower."], "on_the_method": {"known_error": "We have no test on magnets or on bands as narrow as its electrons' and holes', whose masses depend strongly on the functional, and whose real carriers often hop as small polarons."}}, "run_times": {"this_property": ["r²SCAN single point with band energies, 5 runs (24 atoms, 140 k-points, spin-polarised): from 38 s (bands at 57 k-points) to 4.7 min (bands at 320 k-points) on 16 vCPUs (Intel Xeon), summing to 13 min.", "BoltzTraP2, band interpolation and Boltzmann transport (24 atoms, 24 bands, 463 irreducible k-points): 12 s on 4 vCPUs (AMD EPYC).", "Together these used 3.4 vCPU-hours."]}}